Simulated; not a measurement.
{"formula": "C13H10Cl2N2PdS", "space_group": "P-1", "property": "orbital make-up of the electronic states", "method": {"name": "r²SCAN+rVV10, with Löwdin's projections of the states", "program": "our DFT code", "known_error": "In our tests on 61 crystals, our DFT code and VASP agreed within 0.05 eV on a centre and 1 point on a share nine times in ten, but another choice of orbitals often changes a share by 10 to 60% of itself, and typically moves a centre by 0.1 eV, or by 0.3 for an early metal's d and 0.7 for a metal's p."}, "notes": ["Our DFT code projects the states on free atoms' orbitals, made orthogonal by Löwdin's method, and our own script averages over energy, so counts and shares are approximate.", "A shell's centre is the mean energy of the middle 80% of its filled states, over all its element's atoms, and its marks are the means around their 10% and 90% points. Its count includes its share of the bonds, so a formally empty shell has one too.", "Energies are from the valence-band top, and states are counted down to −12 eV. A shell may have gaps between its marks, so its centre is a mean and needn't be a level. Weight in a distant band can pull a mark far out, and the centre too.", "The shares of the highest filled and the lowest empty state are means over any states that are degenerate with them. Those within 0.3 eV can differ, since a flatter band nearby can outweigh that state.", "The rest of the states lies in shells that aren't named, such as most elements' outer s, or in no orbital, as between the atoms. Most metals' empty p shells aren't projected on, so their neighbours' counts and shares take in part of that weight."], "caution": "Some of these results are doubtful; see the notes after them.", "values": {"filled_shells": {"N 2p": {"electrons_per_atom": 3.1, "centre_eV": -5.21, "lower_mark_eV": -9.2, "upper_mark_eV": -1.3}, "H 1s": {"electrons_per_atom": 0.7, "centre_eV": -5.94, "lower_mark_eV": -10.3, "upper_mark_eV": -3.4}, "Pd 4d": {"electrons_per_atom": 8.8, "centre_eV": -1.94, "lower_mark_eV": -4.9, "upper_mark_eV": -0.4}, "C 2p": {"electrons_per_atom": 2.8, "centre_eV": -4.93, "lower_mark_eV": -9.4, "upper_mark_eV": -1.1}, "S 3p": {"electrons_per_atom": 3.9, "centre_eV": -3.64, "lower_mark_eV": -7.2, "upper_mark_eV": -0.5}, "Cl 3p": {"electrons_per_atom": 5.3, "centre_eV": -2.47, "lower_mark_eV": -5.4, "upper_mark_eV": -0.6}}, "shares_within_0.3_eV_of_the_valence_band_top_percent": {"C 2p": 40, "Pd 4d": 21, "Cl 3p": 17, "S 3p": 11, "N 2p": 7, "H 1s": 1, "the rest": 4}, "shares_within_0.3_eV_of_the_conduction_band_bottom_percent": {"N 2p": 44, "C 2p": 43, "Pd 4d": 5, "Cl 3p": 3, "the rest": 3}, "shares_of_the_highest_filled_state_percent": {"C 2p": 35, "Cl 3p": 21, "S 3p": 19, "Pd 4d": 17, "N 2p": 4, "H 1s": 1, "the rest": 3}, "shares_of_the_lowest_empty_state_percent": {"N 2p": 45, "C 2p": 39, "Pd 4d": 6, "Cl 3p": 5, "the rest": 5}}, "structure": {"cell": {"a": 7.151, "b": 8.648, "c": 11.021, "alpha": 105.06, "beta": 92.83, "gamma": 96.59}, "sites": [["N", "2i", 0.2247, 0.0881, 0.0074], ["N", "2i", 0.266, 0.9444, 0.9716], ["H", "2i", 0.0844, 0.4449, 0.3623], ["H", "2i", 0.0894, 0.4602, 0.8413], ["H", "2i", 0.1406, 0.3704, 0.135], ["H", "2i", 0.179, 0.9699, 0.3845], ["H", "2i", 0.2311, 0.3703, 0.9359], ["H", "2i", 0.2623, 0.0942, 0.7865], ["H", "2i", 0.2902, 0.3665, 0.7809], ["H", "2i", 0.3322, 0.9744, 0.5664], ["H", "2i", 0.41, 0.6951, 0.5019], ["H", "2i", 0.4378, 0.5394, 0.6615], ["Pd", "2i", 0.2784, 0.8125, 0.0935], ["C", "2i", 0.1151, 0.325, 0.3159], ["C", "2i", 0.1286, 0.2104, 0.3831], ["C", "2i", 0.1446, 0.2826, 0.1891], ["C", "2i", 0.1706, 0.055, 0.3284], ["C", "2i", 0.1882, 0.1281, 0.1323], ["C", "2i", 0.2019, 0.012, 0.2022], ["C", "2i", 0.2313, 0.4362, 0.8639], ["C", "2i", 0.3006, 0.9734, 0.7576], ["C", "2i", 0.3087, 0.884, 0.8464], ["C", "2i", 0.3379, 0.9047, 0.6349], ["C", "2i", 0.3594, 0.7273, 0.8113], ["C", "2i", 0.3829, 0.7475, 0.599], ["C", "2i", 0.3961, 0.6595, 0.6874], ["S", "2i", 0.3909, 0.6212, 0.9278], ["Cl", "2i", 0.0928, 0.2624, 0.5424], ["Cl", "2i", 0.3049, 0.6844, 0.2515]], "relaxed_in": "r²SCAN+rVV10", "starting_structure": "a measured one from the Crystallography Open Database"}, "ground_state": {"method": "r²SCAN+rVV10", "program": "our DFT code", "energy_above_hull_meV_per_atom": 346, "magnetic_order": "none"}, "notes_on_the_results": {"notes": ["What a shell has below the lowest energy that is counted, as in the 2s bands of N, O and F, is left out, so its count can be short. That limit may run through a band here, so the marks and centres of H 1s may depend on it.", "The remaining notes are on the crystal's structure and ground state.", "In our tests on crystals of molecules, so narrow a gap in r²SCAN+rVV10 was typically 25 to 40% narrower than HSE06's."]}, "run_times": {"this_property": ["Our DFT code, r²SCAN+rVV10 single point with density of states (58 atoms, 36 k-points, 336-point k-mesh for the density of states): 1.9 min on 16 vCPUs (AMD EPYC)."]}}